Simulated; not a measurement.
{"formula": "LaFe2PaO8", "space_group": "I-4m2", "property": "refractive index and optical absorption", "method": {"name": "r²SCAN+U by independent particles, moved to HSE06's gap, without excitons, local fields, phonons or spin–orbit coupling", "program": "dft", "known_error": "We have no test on magnets, and in our tests on 54 other crystals with direct gaps over 1.2 eV, it missed the refractive index measured below the gap by 3% on average."}, "notes": ["Spin–orbit coupling, which is left out, narrows the band gap by an estimated 0.11 eV, and may move the onsets by as much.", "The onsets share the error of HSE06's gap. In our tests on 44 magnetic insulators of 3d metals, HSE06 missed the measured gap, mostly an edge of absorption, by 0.7 eV on average, and was usually too wide.", "The remaining notes are on the crystal's structure and ground state.", "Few compounds of Pa have been made, so a missing competing phase is likelier than usual.", "In our tests on oxides, the gap in r²SCAN with a U missed measured ones by 0.5 eV on average, and was about as often too wide as too narrow.", "With spin–orbit coupling a gap in r²SCAN+U is usually too narrow, so it needn't be nearer the real one than the gap without.", "r²SCAN+U can choose the wrong magnetic order, or give one to a crystal that really has none."], "caution": "Some of these results are doubtful; see the notes after them.", "structure": {"cell": {"a": 7.164, "c": 6.637}, "sites": [["La", "2a", 0, 0, 0], ["Fe", "2b", 0, 0, 0.5], ["Fe", "2c", 0, 0.5, 0.25], ["Pa", "2d", 0, 0.5, 0.75], ["O", "8i", 0.2004, 0, 0.3143], ["O", "8i", 0.331, 0, 0.9304]], "relaxed_in": "r²SCAN+U (U = 2.5 eV on Fe)", "starting_structure": "a calculated one from the Alexandria database"}, "values": {"refractive_index_at_long_wavelengths": 2.29, "electronic_permittivity": 5.23, "refractive_index_at_589_nm": 2.65, "refractive_index_at_589_nm_by_polarisation": {"across c": 2.55, "along c": 2.84}, "birefringence_at_long_wavelengths": 0.222, "birefringence_at_589_nm": 0.389, "abbe_number": null, "onset_of_direct_absorption_at_1_per_μm_eV": 2.15, "onset_above_band_gap_eV": 0.37, "onset_of_direct_absorption_at_10_per_μm_eV": 2.31, "direct_absorption_at_589_nm_per_μm": 0.36, "efficiency_of_an_ideal_solar_cell_0.5_μm_thick_by_direct_absorption_percent": 16.0}, "ground_state": {"method": "r²SCAN+U", "program": "dft", "energy_above_hull_meV_per_atom": 193, "magnetic_order": "antiferromagnetic"}, "notes_on_the_results": {"notes": ["Every transition is moved up by 1.10 eV, which makes the least direct gap 2.02 eV, as in HSE06. The band gap in HSE06 is 1.78 eV, and without phonons nothing is absorbed between the two.", "The transition across r²SCAN+U's least direct gap is forbidden or nearly so: its Kane energy 2|p|²/m is under 0.01 eV. No transition at that point up to 3.0 eV higher has a mean Kane energy of 1 eV.", "Some polarisation reaches 1 per μm at 2.12 eV, and at 2.24 eV all of them do, a spread of 0.12 eV. By axis, it is first reached at 2.13 eV across c and 2.20 eV along c.", "Up to 9 eV, the mean ε₂, smoothed by 0.1 eV, has peaks of 2.6 at 2.8 eV, 5.6 at 5.7 eV and 3.1 at 8.2 eV.", "Light of 589 nm lies above the direct gap, so the index there is the real part of a complex one, which we haven't tested and which can change fast with the wavelength. The mean index rises by 0.2082 from 656 to 486 nm, for an Abbe number of 8.0, which doesn't count, since the crystal absorbs at or near those wavelengths.", "Sunlight (AM1.5G) offers 20.2 mA/cm² above the band gap of 1.78 eV, of which a film 500 nm thick on a mirror, with no reflection at its front, absorbs 11.9 by direct transitions. With only the radiative loss of a perfect absorber with that gap, a film's efficiency would be 16.0%. That is as uncertain as the absorption near the edge.", "The shift exceeds the gap that it corrects, so the strength of the absorption near the edge is uncertain. Where that absorption is strong, the index is uncertain too, even at long wavelengths. In a magnet one shift for all transitions is crude, and those within an ion's own shell, which colour many such crystals, are missing. Its magnetic order, with its orbitals, has less symmetry than the given structure, and so adds to any difference between polarisations. Domains, or warmth, would average that part out. If p, d or f levels of Pa form a band edge, spin–orbit coupling mixes them, which can brighten a weak or forbidden transition, though not one that parity forbids, and can shrink the spread between polarisations. r²SCAN+U misplaces the f levels of La and Pa, so the transitions from or to them are unreliable.", "The order of its spins splits polarisations that the given structure makes alike, so the spread of the onsets is unsure, and the birefringence may owe something to that order."]}, "run_times": {"this_property": ["HSE06 single point with band energies (24 atoms, 30 k-points, bands at 9 k-points, spin-polarised): 17 min on 16 vCPUs (AMD EPYC).", "r²SCAN+U single point with independent-particle optics, 2 runs (24 atoms, 108 k-points, spin-polarised): 3.0 min (1 k-point for the optics, 99 empty bands) and 41 min (141 empty bands, k·p interpolation between the k-points) on 16 vCPUs (Intel Xeon).", "Together these used 16 vCPU-hours."]}}